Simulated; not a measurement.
{"formula": "Rb2PdMoS4", "space_group": "Fddd", "property": "orbital make-up of the electronic states", "method": {"name": "r²SCAN+rVV10, with Löwdin's projections of the states", "program": "our DFT code", "known_error": "In our tests on 61 crystals, our DFT code and VASP agreed within 0.05 eV on a centre and 1 point on a share nine times in ten, but another choice of orbitals often changes a share by 10 to 60% of itself, and typically moves a centre by 0.1 eV, or by 0.3 for an early metal's d and 0.7 for a metal's p."}, "notes": ["Our DFT code projects the states on free atoms' orbitals, made orthogonal by Löwdin's method, and our own script averages over energy, so counts and shares are approximate.", "A shell's centre is the mean energy of the middle 80% of its filled states, over all its element's atoms, and its marks are the means around their 10% and 90% points. Its count includes its share of the bonds, so a formally empty shell has one too.", "Energies are from the valence-band top, and states are counted down to −12 eV, or −17 for Rb 4p, Mo 4d and S 3p. A shell may have gaps between its marks, so its centre is a mean and needn't be a level. Weight in a distant band can pull a mark far out, and the centre too.", "The shares of the highest filled and the lowest empty state are means over any states that are degenerate with them. Those within 0.3 eV can differ, since a flatter band nearby can outweigh that state.", "The rest of the states lies in shells that aren't named, such as most elements' outer s, or in no orbital, as between the atoms. Most metals' empty p shells aren't projected on, so their neighbours' counts and shares take in part of that weight.", "These states are calculated without spin–orbit coupling, which would split Rb 4p."], "caution": "The crystal's structure or ground state is in some doubt; see the notes after the results.", "structure": {"origin_choice": 2, "cell": {"a": 5.571, "b": 13.286, "c": 23.217}, "sites": [["Rb", "16g", 0.125, 0.125, 0.3016], ["Pd", "8a", 0.125, 0.125, 0.125], ["Mo", "8b", 0.125, 0.125, 0.625], ["S", "32h", 0.0999, 0.275, 0.8194]], "relaxed_in": "r²SCAN+rVV10", "starting_structure": "a calculated one from the Alexandria database"}, "values": {"filled_shells": {"Rb 4p": {"electrons_per_atom": 6.0, "centre_eV": -11.31, "lower_mark_eV": -11.4, "upper_mark_eV": -11.2}, "Pd 4d": {"electrons_per_atom": 9.1, "centre_eV": -2.7, "lower_mark_eV": -4.8, "upper_mark_eV": -0.6}, "Mo 4d": {"electrons_per_atom": 5.0, "centre_eV": null, "lower_mark_eV": null, "upper_mark_eV": -1.5}, "S 3p": {"electrons_per_atom": 4.6, "centre_eV": -3.34, "lower_mark_eV": -4.9, "upper_mark_eV": -0.8}}, "shares_within_0.3_eV_of_the_valence_band_top_percent": {"S 3p": 61, "Pd 4d": 29, "Mo 4d": 7, "the rest": 3}, "shares_within_0.3_eV_of_the_conduction_band_bottom_percent": {"Mo 4d": 52, "S 3p": 36, "Pd 4d": 2, "the rest": 9}, "shares_of_the_highest_filled_state_percent": {"S 3p": 65, "Pd 4d": 26, "Mo 4d": 6, "the rest": 2}, "shares_of_the_lowest_empty_state_percent": {"Mo 4d": 49, "S 3p": 29, "Pd 4d": 5, "the rest": 17}}, "ground_state": {"method": "r²SCAN+rVV10", "program": "our DFT code", "energy_above_hull_meV_per_atom": 24, "magnetic_order": "none"}, "notes_on_the_results": {"notes": ["Part of Mo 4d lies far down, among the s bands, which pull its lower mark down to −8.4 eV, and can pull its centre too, which comes out at −3.92 eV, so neither is given as a value.", "The highest energy at which Rb 4p holds most of the states is −11.15 eV, and the next band begins 5.25 eV above that.", "The remaining notes are on the crystal's structure and ground state.", "At its size, the gap in r²SCAN+rVV10 is typically 20 to 40% too narrow, by our tests, and can be under half the real one."]}, "run_times": {"this_property": ["Our DFT code, r²SCAN+rVV10 single point with density of states (16 atoms, 6×6×6 k-mesh, 11×11×11 k-mesh for the density of states): 2.2 min on 16 vCPUs (Intel Xeon)."]}}